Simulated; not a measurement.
{"subject": "Diffusion of Cu along the Σ11 (113)[1-10] symmetric tilt boundary of Mo (bcc)", "series": ["Solutes and the host's own atoms diffusing along the Σ11 (113)[1-10] symmetric tilt boundary of Mo (bcc), in which the moving element changes", "Diffusion of Cu along grain boundaries of Mo (bcc), in which the boundary changes", "Diffusion of Cu along the Σ11 (113)[1-10] symmetric tilt boundary of metals, in which the host changes"], "method": "Plane-wave PAW r²SCAN, at a cutoff of 450 eV, with no spin–orbit coupling, zero-point energy, tunnelling or entropy. The periodic cell has 168 sites and one defect, 10.0 Å from its images. Its size is fixed, as are the atoms at its second boundary, 13.6 Å away. The perfect crystal's cell has 128 sites, and meshes that are about as dense. A learned potential proposed the defect's forms and the hops between them, some of several atoms at once, within about 4.5 Å of the boundary. An optimiser of ours then relaxed on r²SCAN's forces the forms that might be lowest, and the forms and saddles of the lowest routes, aiming at 0.03 eV/Å, on 4 k-points and with a Gaussian smearing of 0.25 eV. Those runs had no spin. It passed by those of the host's hops that the potential, corrected by the case's DFT results, put about 0.3 eV or more under their route's top. Hops in which atoms pass from site to site in a ring round the cell were left out. Each relaxed hop was traced from end to end, in steps that move no atom by more than about 1 Å, so a short one may have no points but its ends and its top. No frequencies were calculated. Each energy is a single point on 22 k-points, with a search for lower electronic states, extrapolated from a smearing of 0.15 eV. There the program solves a few k-points and interpolates to the rest, and the search's trials take a coarser mesh. The other methods are such single points on r²SCAN's deciding structures, on 22 k-points, scaled to their own volume of Mo: PBEsol (360 eV, lengths × 0.9932) and RPBE (360 eV, lengths × 1.008). Lengths, charges and moments are r²SCAN's. A route is a chain of hops that carries Cu on without end, at least partly along the named direction, and its migration barrier is its highest point over that defect's lowest form. A guest and its vacancy or extra atom travel together, within about half the cell's width, so routes on which they part are left out. Each activation energy counts from the lowest state in its own cell, so where the boundary binds the mover it can have a higher one than the crystal and still carry more. An activation energy adds the cost of forming that defect from the lowest state of Cu in the same cell, with the host's atoms taken from or given to the perfect crystal.", "known_errors": "In random cases without a gap, a second search, twice as hard and on another potential, changed the easiest direction's value by 0.03 eV on average (2% of the mean value), and by over 0.1 eV in 4 of 32, and the other direction's by 0.02 eV on average (1% of the mean value), and by over 0.1 eV in 3 of 32. In tests, mostly of metals' grain boundaries, a new search in a cell of about twice the area changed the easiest direction's value by 0.15 eV on average (8% of the mean value), and by over 0.1 eV in 7 of 12, and the other direction's by 0.13 eV on average (6% of the mean value), and by over 0.1 eV in 3 of 11. One ordered boundary or interface at 0 K isn't a real one, which is more disordered and has many routes.", "lab_check": "This sort missed its lab check, of activation energies in metals. Differences between guests in one metal were off by 0.41 eV, or 148% of their measured size. Differences between metals' self-diffusion were off by 0.50 eV, or 54% of their measured size. Most guests' measurements are of the triple product, which includes segregation, and were compared with the route's top over the guest in the perfect crystal. The median of three of our higher-energy boundaries stood for a polycrystal. Each was taken in its easiest direction, though a real polycrystal needs the harder ones too.", "clean_boundary": {"method": "r²SCAN", "crystal": "bcc", "sigma": 11, "disorientation_deg": 50.48, "energy_J_m2": 2.032, "excess_volume_A": 0.28, "work_of_separation_J_m2": 4.6, "roomiest_hole_radius_A": 2.22, "roomiest_hole_radius_in_the_bulk_A": 1.76, "repeat_in_coincidence_cells": 1, "found_by": "A search of 5,109 trials on interatomic potentials, ranked by the learned PET-MAD, varied the grains' slide, the boundary's number of atoms and its repeat, at the crystal's composition. r²SCAN relaxed the lowest candidates, and this is the lowest of those that ended soundly, or the simplest that ties with it."}, "doubts": ["Some of these results are doubtful; see the notes after them."], "in_the_perfect_crystal": [{"defect": "Cu on a site", "searched": {"PET-MAD": {"starts": 5, "forms": 1}, "r²SCAN": {"forms": 1}}, "forms": [{"form": "A", "Cu": {"neighbours_A": {"Mo": [2.74, 2.74, 2.75, 2.75, 2.75, 2.75, 2.75, 2.75, 3.1, 3.1, 3.1, 3.1, 3.1, 3.1]}, "next_atom_beyond_those_A": 4.45, "Voronoi_volume_A3": 15.7, "from_the_nearest_Mo_site_A": 0.0, "Bader_charge_e": -0.36}, "over_the_lowest_form_eV": {"r²SCAN": 0.0}}], "lowest_form_over_the_lowest_state_of_Cu_here_eV": {"r²SCAN": 0.0, "PBEsol": 0.0, "RPBE": 0.0}}, {"defect": "Cu in place of Mo, with one Mo vacancy", "searched": {"PET-MAD": {"starts": 25, "forms": 7, "paths": 16}, "r²SCAN": {"forms": 2, "paths": 2, "further_tops_looked_at": 1}}, "forms": [{"form": "A", "Cu": {"neighbours_A": {"Mo": [2.71, 2.71, 2.71, 2.76, 2.76, 2.76, 2.85, 3.02, 3.02, 3.02, 3.17, 3.17, 3.17]}, "next_atom_beyond_those_A": 4.34, "Voronoi_volume_A3": 17.2, "from_the_nearest_Mo_site_A": 0.11, "Bader_charge_e": -0.36}, "emptiest_Mo_site_before_it_was_emptied": {"neighbours_A": {"Mo": [2.73, 2.73, 2.73, 2.73, 2.73, 2.73, 2.73, 2.73, 3.15, 3.15, 3.15, 3.15, 3.15, 3.15]}, "next_atom_beyond_those_A": 4.46, "Voronoi_volume_A3": 15.6}, "nearest_atom_to_that_site_now_A": 2.61, "Cu_to_that_A": 2.61, "over_the_lowest_form_eV": {"r²SCAN": 0.0}}, {"form": "B", "Cu": {"neighbours_A": {"Mo": [2.73, 2.73, 2.73, 2.73, 2.74, 2.74, 2.74, 2.75, 3.09, 3.09, 3.09, 3.09, 3.11]}, "next_atom_beyond_those_A": 4.43, "Voronoi_volume_A3": 15.9, "from_the_nearest_Mo_site_A": 0.0, "Bader_charge_e": -0.45}, "emptiest_Mo_site_before_it_was_emptied": {"neighbours_A": {"Mo": [2.73, 2.73, 2.73, 2.73, 2.73, 2.73, 2.73, 2.73, 3.15, 3.15, 3.15, 3.15, 3.15, 3.15]}, "next_atom_beyond_those_A": 4.46, "Voronoi_volume_A3": 15.6}, "nearest_atom_to_that_site_now_A": 2.71, "Cu_to_that_A": 3.15, "over_the_lowest_form_eV": {"r²SCAN": 0.34}}], "lowest_form_over_the_lowest_state_of_Cu_here_eV": {"r²SCAN": 2.88, "PBEsol": 2.83, "RPBE": 2.59}, "main_hops": [{"hop": 1, "between_forms": ["A", "A"], "atoms_that_move_A": [["Cu", 2.5]], "Cu_at_the_top": {"neighbours_A": {"Mo": [2.63, 2.63, 2.63, 2.63, 2.63, 2.63]}, "next_atom_beyond_those_A": 3.38, "Voronoi_volume_A3": 19.0, "Bader_charge_e": -0.28}, "top_over_its_two_ends_eV": {"r²SCAN": [0.58, 0.58]}, "top_over_the_lowest_form_eV": {"r²SCAN": 0.58}}, {"hop": 2, "between_forms": ["A", "B"], "atoms_that_move_A": [["Mo", 2.65]], "Mo_at_the_top": {"neighbours_A": {"Mo": [2.6, 2.61, 2.71, 2.71, 2.71], "Cu": [2.65]}, "next_atom_beyond_those_A": 3.18, "Voronoi_volume_A3": 19.1, "Bader_charge_e": 0.17}, "top_over_its_two_ends_eV": {"r²SCAN": [1.35, 1.01]}, "top_over_the_lowest_form_eV": {"r²SCAN": 1.35}}], "lowest_route_in_any_direction": {"hops_in_a_repeat": 5, "repeat_A": 2.74, "highest_hop": 2, "migration_barrier_eV": {"r²SCAN": 1.35, "PBEsol": 1.23, "RPBE": 1.21}}}, {"defect": "Cu as an interstitial, or on a site beside an interstitial Mo atom", "searched": {"PET-MAD": {"starts": 68, "forms": 6, "paths": 140}, "r²SCAN": {"forms": 2, "paths": 15, "further_tops_looked_at": 6}}, "forms": [{"form": "A", "Cu": {"neighbours_A": {"Mo": [2.21, 2.22, 2.22, 2.22, 2.8, 2.82, 2.82, 2.83]}, "next_atom_beyond_those_A": 3.63, "Voronoi_volume_A3": 12.6, "from_the_nearest_Mo_site_A": 1.75, "Bader_charge_e": -0.69}, "over_the_lowest_form_eV": {"r²SCAN": 0.0}}], "lowest_form_over_the_lowest_state_of_Cu_here_eV": {"r²SCAN": 5.48, "PBEsol": 5.53, "RPBE": 5.32}, "main_hops": [{"hop": 1, "between_forms": ["A", "A"], "atoms_that_move_A": [["Cu", 4.04]], "Cu_at_the_top": {"neighbours_A": {"Mo": [2.17, 2.19, 2.23, 2.43, 2.43, 2.74]}, "next_atom_beyond_those_A": 3.13, "Voronoi_volume_A3": 12.7, "Bader_charge_e": -0.72}, "top_over_its_two_ends_eV": {"r²SCAN": [0.13, 0.13]}, "top_over_the_lowest_form_eV": {"r²SCAN": 0.13}}], "lowest_route_in_any_direction": {"hops_in_a_repeat": 2, "repeat_A": 6.3, "highest_hop": 1, "migration_barrier_eV": {"r²SCAN": 0.13, "PBEsol": 0.13, "RPBE": 0.13}}}], "at_the_boundary": [{"defect": "Cu on a site", "searched": {"PET-MAD": {"starts": 34, "forms": 18}, "r²SCAN": {"forms": 1}}, "forms": [{"form": "A", "Cu": {"height_A": 0.15, "neighbours_A": {"Mo": [2.49, 2.53, 2.63, 2.63, 2.65, 2.65, 2.66, 2.82, 2.82, 2.99, 2.99]}, "next_atom_beyond_those_A": 4.15, "Voronoi_volume_A3": 14.3, "from_the_nearest_Mo_site_A": 0.2, "Bader_charge_e": -0.65}, "over_the_lowest_form_eV": {"r²SCAN": 0.0}}], "lowest_form_over_the_lowest_state_of_Cu_here_eV": {"r²SCAN": 0.0, "PBEsol": 0.0, "RPBE": 0.0}}, {"defect": "Cu in place of Mo, with one Mo vacancy", "searched": {"PET-MAD": {"starts": 292, "forms": 299, "paths": 485}, "r²SCAN": {"forms": 33, "paths": 24, "further_tops_looked_at": 25}}, "forms": [{"form": "A", "Cu": {"height_A": 0.15, "neighbours_A": {"Mo": [2.47, 2.53, 2.61, 2.63, 2.63, 2.65, 2.67, 2.78, 2.81, 3.02, 3.04]}, "next_atom_beyond_those_A": 4.07, "Voronoi_volume_A3": 14.2, "from_the_nearest_Mo_site_A": 0.22, "Bader_charge_e": -0.65}, "emptiest_Mo_site_before_it_was_emptied": {"height_A": 0.16, "neighbours_A": {"Mo": [2.47, 2.52, 2.69, 2.69, 2.69, 2.69, 2.78, 2.97, 2.98, 2.98, 2.98]}, "next_atom_beyond_those_A": 4.09, "Voronoi_volume_A3": 15.1}, "nearest_atom_to_that_site_now_A": 1.91, "Cu_to_that_A": 4.46, "over_the_lowest_form_eV": {"r²SCAN": 0.0}}, {"form": "B", "Cu": {"height_A": 1.11, "neighbours_A": {"Mo": [2.46, 2.55, 2.58, 2.69, 2.7, 2.72, 2.85, 2.95, 3.11]}, "next_atom_beyond_those_A": 3.14, "Voronoi_volume_A3": 15.7, "from_the_nearest_Mo_site_A": 0.13, "Bader_charge_e": -0.51}, "emptiest_Mo_site_before_it_was_emptied": {"height_A": 0.16, "neighbours_A": {"Mo": [2.47, 2.52, 2.69, 2.69, 2.69, 2.69, 2.78, 2.97, 2.98, 2.98, 2.98]}, "next_atom_beyond_those_A": 4.09, "Voronoi_volume_A3": 15.1}, "nearest_atom_to_that_site_now_A": 1.9, "Cu_to_that_A": 2.69, "over_the_lowest_form_eV": {"r²SCAN": 0.17}}, {"form": "C", "Cu": {"height_A": 0.13, "neighbours_A": {"Mo": [2.45, 2.51, 2.54, 2.63, 2.64, 2.65, 2.73, 2.8, 3.01, 3.01]}, "next_atom_beyond_those_A": 4.03, "Voronoi_volume_A3": 15.1, "from_the_nearest_Mo_site_A": 0.24, "Bader_charge_e": -0.68}, "emptiest_Mo_site_before_it_was_emptied": {"height_A": 1.11, "neighbours_A": {"Mo": [2.58, 2.58, 2.67, 2.67, 2.69, 2.69, 2.74, 3.01, 3.16, 3.16, 3.17, 3.25, 3.25]}, "next_atom_beyond_those_A": 3.84, "Voronoi_volume_A3": 15.8}, "nearest_atom_to_that_site_now_A": 2.34, "Cu_to_that_A": 2.62, "over_the_lowest_form_eV": {"r²SCAN": 0.34}}, {"form": "D", "Cu": {"height_A": 0.2, "neighbours_A": {"Mo": [2.48, 2.48, 2.53, 2.61, 2.66, 2.67, 2.72, 2.81, 2.95, 3.0]}, "next_atom_beyond_those_A": 4.08, "Voronoi_volume_A3": 14.9, "from_the_nearest_Mo_site_A": 0.24, "Bader_charge_e": -0.68}, "emptiest_Mo_site_before_it_was_emptied": {"height_A": 1.46, "neighbours_A": {"Mo": [2.58, 2.58, 2.67, 2.67, 2.69, 2.69, 2.72, 2.91, 3.02, 3.16, 3.16, 3.27, 3.27]}, "next_atom_beyond_those_A": 3.91, "Voronoi_volume_A3": 15.4}, "nearest_atom_to_that_site_now_A": 2.32, "Cu_to_that_A": 2.6, "over_the_lowest_form_eV": {"r²SCAN": 0.4}}, {"form": "E", "Cu": {"height_A": 0.84, "neighbours_A": {"Mo": [2.59, 2.62, 2.71, 2.79, 2.79, 2.86, 2.86, 2.99, 2.99, 3.28, 3.35]}, "next_atom_beyond_those_A": 3.82, "Voronoi_volume_A3": 17.7, "from_the_nearest_Mo_site_A": 1.16, "Bader_charge_e": -0.47}, "emptiest_Mo_site_before_it_was_emptied": {"height_A": 1.97, "neighbours_A": {"Mo": [2.47, 2.57, 2.68, 2.71, 2.71, 2.84, 3.03, 3.03, 3.11]}, "next_atom_beyond_those_A": 3.16, "Voronoi_volume_A3": 16.6}, "nearest_atom_to_that_site_now_A": 1.88, "Cu_to_that_A": 1.88, "host_atoms_well_off_their_sites": 1, "over_the_lowest_form_eV": {"r²SCAN": 1.0}}, {"form": "F", "Cu": {"height_A": 1.98, "neighbours_A": {"Mo": [2.5, 2.56, 2.67, 2.71, 2.71, 2.89, 2.91, 2.91, 3.09]}, "next_atom_beyond_those_A": 3.21, "Voronoi_volume_A3": 16.6, "from_the_nearest_Mo_site_A": 0.08, "Bader_charge_e": -0.45}, "emptiest_Mo_site_before_it_was_emptied": {"height_A": 1.11, "neighbours_A": {"Mo": [2.58, 2.58, 2.67, 2.67, 2.69, 2.69, 2.74, 3.01, 3.16, 3.16, 3.17, 3.25, 3.25]}, "next_atom_beyond_those_A": 3.84, "Voronoi_volume_A3": 15.8}, "nearest_atom_to_that_site_now_A": 2.42, "Cu_to_that_A": 5.31, "over_the_lowest_form_eV": {"r²SCAN": 1.16}}, {"form": "G", "Cu": {"height_A": 1.2, "neighbours_A": {"Mo": [2.66, 2.66, 2.66, 2.83, 2.86, 2.86, 2.88, 2.88, 3.03, 3.24]}, "next_atom_beyond_those_A": 3.53, "Voronoi_volume_A3": 18.3, "from_the_nearest_Mo_site_A": 0.59, "Bader_charge_e": -0.37}, "emptiest_Mo_site_before_it_was_emptied": {"height_A": 1.11, "neighbours_A": {"Mo": [2.58, 2.58, 2.67, 2.67, 2.69, 2.69, 2.74, 3.01, 3.16, 3.16, 3.17, 3.25, 3.25]}, "next_atom_beyond_those_A": 3.84, "Voronoi_volume_A3": 15.8}, "nearest_atom_to_that_site_now_A": 2.15, "Cu_to_that_A": 2.15, "over_the_lowest_form_eV": {"r²SCAN": 1.24}}, {"form": "H", "Cu": {"height_A": 0.14, "neighbours_A": {"Mo": [2.46, 2.53, 2.56, 2.56, 2.63, 2.63, 2.71, 2.81, 2.95, 2.96]}, "next_atom_beyond_those_A": 4.1, "Voronoi_volume_A3": 14.5, "from_the_nearest_Mo_site_A": 0.16, "Bader_charge_e": -0.73}, "emptiest_Mo_site_before_it_was_emptied": {"height_A": 2.75, "neighbours_A": {"Mo": [2.66, 2.67, 2.67, 2.7, 2.71, 2.71, 2.84, 2.87, 2.97, 3.09, 3.18, 3.18, 3.19, 3.19]}, "next_atom_beyond_those_A": 4.39, "Voronoi_volume_A3": 15.5}, "nearest_atom_to_that_site_now_A": 2.46, "Cu_to_that_A": 2.91, "over_the_lowest_form_eV": {"r²SCAN": 1.64}}, {"form": "I", "Cu": {"height_A": 1.12, "neighbours_A": {"Mo": [2.64, 2.64, 2.64, 2.65, 2.68, 2.77, 2.77, 2.89, 2.9, 3.21, 3.33, 3.33]}, "next_atom_beyond_those_A": 4.09, "Voronoi_volume_A3": 16.4, "from_the_nearest_Mo_site_A": 1.22, "Bader_charge_e": -0.44}, "emptiest_Mo_site_before_it_was_emptied": {"height_A": 1.67, "neighbours_A": {"Mo": [2.66, 2.72, 2.72, 2.72, 2.75, 2.75, 2.82, 2.93, 3.19, 3.19, 3.19, 3.23, 3.23]}, "next_atom_beyond_those_A": 3.84, "Voronoi_volume_A3": 16.6}, "nearest_atom_to_that_site_now_A": 1.64, "Cu_to_that_A": 3.13, "host_atoms_well_off_their_sites": 1, "over_the_lowest_form_eV": {"r²SCAN": 1.94}}], "lowest_form_over_the_lowest_state_of_Cu_here_eV": {"r²SCAN": 1.23, "PBEsol": 1.2, "RPBE": 1.17}, "main_hops": [{"hop": 1, "between_forms": ["C", "B"], "atoms_that_move_A": [["Cu", 2.61]], "Cu_at_the_top": {"height_A": 0.47, "neighbours_A": {"Mo": [2.36, 2.45, 2.48]}, "next_atom_beyond_those_A": 2.75, "Voronoi_volume_A3": 17.2, "Bader_charge_e": -0.44}, "top_over_its_two_ends_eV": {"r²SCAN": [1.04, 1.21]}, "top_over_the_lowest_form_eV": {"r²SCAN": 1.38}}, {"hop": 2, "between_forms": ["E", "F"], "atoms_that_move_A": [["Cu", 1.82], ["Mo", 1.46]], "Cu_at_the_top": {"height_A": 1.62, "neighbours_A": {"Mo": [2.54, 2.64, 2.72, 2.74, 2.75, 3.01, 3.01, 3.17, 3.17]}, "next_atom_beyond_those_A": 3.51, "Voronoi_volume_A3": 18.5, "Bader_charge_e": -0.35}, "top_over_its_two_ends_eV": {"r²SCAN": [0.54, 0.37]}, "top_over_the_lowest_form_eV": {"r²SCAN": 1.53}}, {"hop": 3, "between_forms": ["D", "H"], "atoms_that_move_A": [["Mo", 2.36]], "Mo_at_the_top": {"height_A": 2.1, "neighbours_A": {"Cu": [2.51], "Mo": [2.64, 2.66, 2.7, 2.7, 2.73]}, "next_atom_beyond_those_A": 3.13, "Voronoi_volume_A3": 18.1, "Bader_charge_e": 0.12}, "top_over_its_two_ends_eV": {"r²SCAN": [1.42, 0.18]}, "top_over_the_lowest_form_eV": {"r²SCAN": 1.82}}, {"hop": 4, "between_forms": ["one that isn't listed", "F"], "atoms_that_move_A": [["Mo", 2.28]], "Mo_at_the_top": {"height_A": 0.45, "neighbours_A": {"Mo": [2.51, 2.51, 2.62, 2.79, 2.8, 2.86, 3.12, 3.12]}, "next_atom_beyond_those_A": 3.2, "Voronoi_volume_A3": 18.5, "Bader_charge_e": 0.09}, "top_over_the_lowest_form_eV": {"r²SCAN": 2.16}}, {"hop": 5, "between_forms": ["one that isn't listed", "one that isn't listed"], "atoms_that_move_A": [["Mo", 2.44]], "Mo_at_the_top": {"height_A": 0.47, "neighbours_A": {"Mo": [2.37, 2.44, 2.54, 2.77, 2.79, 2.99]}, "next_atom_beyond_those_A": 3.01, "Voronoi_volume_A3": 17.4, "Bader_charge_e": -0.08}, "top_over_the_lowest_form_eV": {"r²SCAN": 2.17}}, {"hop": 6, "between_forms": ["G", "I"], "atoms_that_move_A": [["Mo", 1.45], ["Cu", 0.93]], "Cu_at_the_top": {"height_A": 1.11, "neighbours_A": {"Mo": [2.64, 2.68, 2.71, 2.71, 2.72, 2.72, 2.8]}, "next_atom_beyond_those_A": 3.11, "Voronoi_volume_A3": 17.4, "Bader_charge_e": -0.39}, "top_over_its_two_ends_eV": {"r²SCAN": [1.03, 0.33]}, "top_over_the_lowest_form_eV": {"r²SCAN": 2.27}}], "lowest_route_along_[1-10]": {"hops_in_a_repeat": 8, "repeat_A": {"[1-10]": 4.46, "[33-2]": 0.0}, "highest_hop": 3, "migration_barrier_eV": {"r²SCAN": 1.82, "PBEsol": 1.72, "RPBE": 1.62}}, "lowest_route_along_[33-2]": {"hops_in_a_repeat": 21, "repeat_A": {"[1-10]": 2.23, "[33-2]": 7.39}, "highest_hop": 6, "migration_barrier_eV": {"r²SCAN": 2.27, "PBEsol": 2.08, "RPBE": 1.85}}}, {"defect": "Cu as an interstitial, or on a site beside an interstitial Mo atom", "searched": {"PET-MAD": {"starts": 234, "forms": 87, "paths": 1071}, "r²SCAN": {"forms": 14, "paths": 15, "further_tops_looked_at": 31}}, "forms": [{"form": "A", "Cu": {"height_A": 0.18, "neighbours_A": {"Mo": [2.37, 2.44, 2.46, 2.49, 2.55, 2.56, 2.82, 2.91]}, "next_atom_beyond_those_A": 3.41, "Voronoi_volume_A3": 14.5, "from_the_nearest_Mo_site_A": 1.55, "Bader_charge_e": -0.65}, "host_atoms_well_off_their_sites": 1, "over_the_lowest_form_eV": {"r²SCAN": 0.0}}, {"form": "B", "Cu": {"height_A": 1.01, "neighbours_A": {"Mo": [2.42, 2.43, 2.58, 2.58, 2.63, 2.63, 2.64, 2.71, 2.97]}, "next_atom_beyond_those_A": 3.42, "Voronoi_volume_A3": 14.3, "from_the_nearest_Mo_site_A": 1.4, "Bader_charge_e": -0.62}, "host_atoms_well_off_their_sites": 2, "over_the_lowest_form_eV": {"r²SCAN": 0.07}}, {"form": "C", "Cu": {"height_A": 1.45, "neighbours_A": {"Mo": [2.27, 2.39, 2.56, 2.56, 2.62, 2.63]}, "next_atom_beyond_those_A": 3.03, "Voronoi_volume_A3": 14.5, "from_the_nearest_Mo_site_A": 1.06, "Bader_charge_e": -0.6}, "Mo_atom_farthest_off_a_site": {"height_A": 0.81, "neighbours_A": {"Cu": [2.27], "Mo": [2.47, 2.64, 2.64, 2.72, 2.8]}, "next_atom_beyond_those_A": 3.0, "Voronoi_volume_A3": 15.6, "from_the_nearest_Mo_site_A": 1.22}, "Cu_to_that_A": 2.27, "host_atoms_well_off_their_sites": 1, "over_the_lowest_form_eV": {"r²SCAN": 0.25}}, {"form": "D", "Cu": {"height_A": 0.37, "neighbours_A": {"Mo": [2.45, 2.49, 2.54, 2.72, 2.72, 2.85, 2.9, 2.9, 3.05, 3.08, 3.09]}, "next_atom_beyond_those_A": 3.91, "Voronoi_volume_A3": 15.5, "from_the_nearest_Mo_site_A": 1.35, "Bader_charge_e": -0.6}, "host_atoms_well_off_their_sites": 2, "over_the_lowest_form_eV": {"r²SCAN": 0.8}}, {"form": "E", "Cu": {"height_A": 1.66, "neighbours_A": {"Mo": [2.49, 2.55, 2.56, 2.65, 2.66, 2.78, 2.93, 2.93, 2.94, 2.94, 2.95, 3.19]}, "next_atom_beyond_those_A": 3.61, "Voronoi_volume_A3": 14.9, "from_the_nearest_Mo_site_A": 0.45, "Bader_charge_e": -0.46}, "Mo_atom_farthest_off_a_site": {"height_A": 0.5, "neighbours_A": {"Mo": [2.48, 2.57, 2.67, 2.68, 2.85, 2.88, 2.93, 2.94], "Cu": [2.49]}, "next_atom_beyond_those_A": 3.25, "Voronoi_volume_A3": 15.6, "from_the_nearest_Mo_site_A": 1.64}, "Cu_to_that_A": 2.49, "host_atoms_well_off_their_sites": 4, "over_the_lowest_form_eV": {"r²SCAN": 1.77}}], "lowest_form_over_the_lowest_state_of_Cu_here_eV": {"r²SCAN": 0.56, "PBEsol": 0.5, "RPBE": 0.48}, "main_hops": [{"hop": 1, "between_forms": ["C", "A"], "atoms_that_move_A": [["Cu", 2.03], ["Mo", 1.31]], "Cu_at_the_top": {"height_A": 0.98, "neighbours_A": {"Mo": [2.27, 2.4, 2.49, 2.58, 2.72, 2.73]}, "next_atom_beyond_those_A": 3.02, "Voronoi_volume_A3": 15.2, "Bader_charge_e": -0.52}, "top_over_its_two_ends_eV": {"r²SCAN": [0.65, 0.91]}, "top_over_the_lowest_form_eV": {"r²SCAN": 0.91}}, {"hop": 2, "between_forms": ["one that isn't listed", "E"], "atoms_that_move_A": [["Mo", 1.36], ["Mo", 1.17], ["Mo", 0.93]], "Mo_at_the_top": {"height_A": 1.64, "neighbours_A": {"Mo": [2.44, 2.63, 2.69, 2.8, 2.81, 2.87, 2.87, 2.94, 2.94]}, "next_atom_beyond_those_A": 3.23, "Voronoi_volume_A3": 16.5, "Bader_charge_e": -0.05}, "top_over_the_lowest_form_eV": {"r²SCAN": 2.24}}, {"hop": 3, "between_forms": ["B", "one that isn't listed"], "atoms_that_move_A": [["Mo", 1.46], ["Mo", 1.37], ["Cu", 1.34], ["Mo", 1.33], ["Mo", 1.2], ["Mo", 1.17]], "Cu_at_the_top": {"height_A": 1.15, "neighbours_A": {"Mo": [2.6, 2.65, 2.67, 2.67, 2.67, 2.68, 2.7, 2.89, 2.93, 3.09, 3.09]}, "next_atom_beyond_those_A": 3.32, "Voronoi_volume_A3": 15.4, "Bader_charge_e": -0.42}, "top_over_the_lowest_form_eV": {"r²SCAN": 2.3}}, {"hop": 4, "between_forms": ["E", "D"], "atoms_that_move_A": [["Mo", 1.79], ["Cu", 1.77], ["Mo", 1.76], ["Mo", 1.69], ["Mo", 1.36], ["Mo", 1.26]], "Cu_at_the_top": {"height_A": 1.26, "neighbours_A": {"Mo": [2.72, 2.72, 2.75, 2.77, 2.77, 2.77, 2.77, 2.85, 3.13, 3.13, 3.14, 3.14, 3.15, 3.26]}, "next_atom_beyond_those_A": 4.25, "Voronoi_volume_A3": 16.2, "Bader_charge_e": -0.37}, "top_over_its_two_ends_eV": {"r²SCAN": [0.54, 1.51]}, "top_over_the_lowest_form_eV": {"r²SCAN": 2.31}}], "lowest_route_along_[1-10]": {"hops_in_a_repeat": 3, "repeat_A": {"[1-10]": 4.46, "[33-2]": 0.0}, "highest_hop": 1, "migration_barrier_eV": {"r²SCAN": 0.91, "PBEsol": 0.92, "RPBE": 0.88}}, "lowest_route_along_[33-2]": {"hops_in_a_repeat": 9, "repeat_A": {"[1-10]": 2.23, "[33-2]": 7.39}, "highest_hop": 4, "migration_barrier_eV": {"r²SCAN": 2.31, "PBEsol": 2.28, "RPBE": 2.12}}}], "result": {"in the perfect crystal": {"carried_in_r²SCAN_by": "Cu in place of Mo, with one Mo vacancy", "activation_energy_eV": {"r²SCAN": 4.23, "PBEsol": 4.05, "RPBE": 3.81}}, "along [1-10]": {"carried_in_r²SCAN_by": "Cu as an interstitial, or on a site beside an interstitial Mo atom", "activation_energy_eV": {"r²SCAN": 1.47, "PBEsol": 1.43, "RPBE": 1.35}}, "along [33-2]": {"carried_in_r²SCAN_by": "Cu as an interstitial, or on a site beside an interstitial Mo atom", "activation_energy_eV": {"r²SCAN": 2.87, "PBEsol": 2.78, "RPBE": 2.59}}, "segregation_energy_eV_negative_if_bound": {"r²SCAN": -1.09, "PBEsol": -0.95, "RPBE": -0.87}, "easiest_top_over_the_lowest_state_in_the_perfect_crystal_eV": {"r²SCAN": 0.38, "PBEsol": 0.48, "RPBE": 0.48}, "easiest_direction_less_the_perfect_crystal_eV": {"r²SCAN": -2.77, "PBEsol": -2.63, "RPBE": -2.45}, "agreement": "The methods agree on the sign. In r²SCAN, PBEsol and RPBE the activation energy is lower along the boundary. They span 0.32 eV, or 12% of the largest.", "with_the_segregation_energy_counted": {"about": "That difference plus the segregation energy is the change in the activation energy of the flux of Cu, while it's dilute and in equilibrium with the perfect crystal. A strongly bound one soon fills its sites, and then gains less.", "easiest_direction_less_the_perfect_crystal_eV": {"r²SCAN": -3.85, "PBEsol": -3.57, "RPBE": -3.33}, "agreement": "The methods agree on the sign. In r²SCAN, PBEsol and RPBE that flux has a lower activation energy along the boundary. They span 0.52 eV, or 14% of the largest."}, "log10_rates": {"about": "The common logarithm of (kT/h) exp(−E/kT), per second, with that activation energy as E. The prefactor is assumed, and entropies and correlation are left out, so it may be off by a few powers of ten.", "at_100_C": {"easiest direction": {"r²SCAN": -7.0, "PBEsol": -6.4, "RPBE": -5.3, "spread": 1.7}, "perfect crystal": {"r²SCAN": -44.2, "PBEsol": -41.8, "RPBE": -38.6, "spread": 5.6}}, "at_400_C": {"easiest direction": {"r²SCAN": 2.1, "PBEsol": 2.4, "RPBE": 3.0, "spread": 0.9}, "perfect crystal": {"r²SCAN": -18.5, "PBEsol": -17.2, "RPBE": -15.4, "spread": 3.1}}}}, "structures": {"of": "Cu as an interstitial, or on a site beside an interstitial Mo atom, at the boundary, relaxed in r²SCAN", "cell_A": [[6.6838, 7.3892, 0.0], [-6.6838, 7.3892, 0.0], [0.0, 0.0, 27.1508]], "boundary_at_z_A": 13.58, "symbols": "Mo Mo Mo Mo Mo Mo Mo Mo Mo Mo Mo Mo Mo Mo Mo Mo Mo Mo Mo Mo Mo Mo Mo Mo Mo Mo Mo Mo Mo Mo Mo Mo Mo Mo Mo Mo Mo Mo Mo Mo Mo Mo Mo Mo Mo Mo Mo Mo Mo Mo Mo Mo Mo Mo Mo Mo Mo Mo Mo Mo Mo Mo Mo Mo Mo Mo Mo Mo Mo Mo Mo Mo Mo Mo Mo Mo Mo Mo Mo Mo Mo Mo Mo Mo Mo Mo Mo Mo Mo Mo Mo Mo Mo Mo Mo Mo Mo Mo Mo Mo Mo Mo Mo Mo Mo Mo Mo Mo Mo Mo Mo Mo Mo Mo Mo Mo Mo Mo Mo Mo Mo Mo Mo Mo Mo Mo Mo Mo Mo Mo Mo Mo Mo Mo Mo Mo Mo Mo Mo Mo Mo Mo Mo Mo Mo Mo Mo Mo Mo Mo Mo Mo Mo Mo Mo Mo Mo Mo Mo Mo Mo Mo Mo Mo Mo Mo Mo Mo Cu", "lowest_form_A": [[-1.11, 7.18, 0.16], [-1.11, 4.39, 0.2], [3.34, 1.75, 0.41], [1.11, 6.43, 1.46], [1.11, 3.72, 1.67], [1.11, 1.04, 25.18], [1.11, 3.63, 25.9], [1.11, 6.36, 26.04], [-3.34, 14.56, 0.16], [-3.34, 11.78, 0.2], [1.11, 9.14, 0.41], [-1.11, 13.82, 1.46], [-1.11, 11.11, 1.67], [-1.11, 8.43, 25.18], [-1.11, 11.02, 25.9], [-1.11, 13.75, 26.04], [1.11, 14.56, 0.16], [1.11, 11.78, 0.2], [5.57, 9.14, 0.41], [3.34, 13.82, 1.46], [3.34, 11.11, 1.67], [3.34, 8.43, 25.18], [3.34, 11.02, 25.9], [3.34, 13.75, 26.04], [1.11, 1.13, 2.28], [-1.11, 5.72, 2.75], [3.34, 3.07, 3.08], [3.34, 0.4, 3.65], [1.12, 5.04, 4.14], [1.11, 2.4, 4.56], [-1.11, 7.09, 5.06], [-1.11, 4.4, 5.54], [3.34, 1.74, 5.98], [1.11, 6.43, 6.47], [1.11, 3.74, 6.95], [1.11, 1.05, 7.43], [-1.11, 5.74, 7.91], [3.34, 3.07, 8.37], [3.35, 0.39, 8.81], [1.12, 5.06, 9.33], [1.12, 2.42, 9.77], [-1.11, 7.06, 10.23], [-1.11, 4.4, 10.84], [3.35, 1.75, 11.15], [1.17, 6.37, 11.57], [1.13, 3.72, 12.23], [1.11, 1.02, 12.47], [3.33, 0.34, 13.75], [3.35, 3.02, 13.76], [1.11, 0.99, 15.04], [1.13, 3.68, 15.28], [1.16, 6.33, 15.93], [3.35, 1.71, 16.36], [-1.12, 4.35, 16.67], [-1.11, 7.01, 17.27], [1.12, 2.36, 17.74], [1.12, 5.0, 18.18], [3.34, 0.33, 18.7], [3.34, 3.01, 19.15], [-1.11, 5.67, 19.6], [1.11, 0.98, 20.08], [1.11, 3.67, 20.56], [1.11, 6.35, 21.05], [3.34, 1.66, 21.54], [-1.12, 4.32, 21.98], [-1.12, 7.0, 22.44], [1.11, 2.33, 22.95], [1.12, 4.95, 23.39], [3.34, 0.32, 23.84], [3.34, 2.98, 24.48], [-1.12, 5.63, 24.77], [-1.11, 8.52, 2.28], [-3.34, 13.11, 2.74], [1.12, 10.46, 3.08], [1.12, 7.79, 3.65], [-1.11, 12.43, 4.14], [-1.11, 9.79, 4.56], [-3.34, 14.48, 5.06], [-3.34, 11.79, 5.53], [1.12, 9.12, 5.98], [-1.11, 13.81, 6.47], [-1.11, 11.12, 6.95], [-1.12, 8.44, 7.43], [-3.34, 13.12, 7.91], [1.11, 10.46, 8.36], [1.11, 7.78, 8.81], [-1.11, 12.45, 9.34], [-1.12, 9.82, 9.77], [-3.34, 14.46, 10.23], [-3.33, 11.79, 10.85], [1.09, 9.13, 11.14], [-1.11, 13.73, 11.58], [-1.12, 11.15, 12.29], [-1.12, 8.42, 12.45], [1.13, 7.74, 13.75], [1.1, 10.42, 13.76], [-3.5, 13.0, 13.79], [-1.12, 8.38, 15.06], [-1.12, 11.11, 15.23], [-1.11, 13.69, 15.92], [1.1, 9.09, 16.36], [-3.33, 11.74, 16.67], [-3.34, 14.41, 17.27], [-1.12, 9.76, 17.74], [-1.12, 12.4, 18.17], [1.11, 7.72, 18.7], [1.11, 10.39, 19.16], [-3.34, 13.06, 19.6], [-1.12, 8.37, 20.08], [-1.12, 11.06, 20.57], [-1.12, 13.74, 21.04], [1.11, 9.05, 21.54], [-3.34, 11.71, 21.98], [-3.34, 14.39, 22.44], [-1.12, 9.72, 22.95], [-1.11, 12.34, 23.4], [1.11, 7.71, 23.84], [1.11, 10.37, 24.48], [-3.34, 13.02, 24.77], [3.34, 8.52, 2.28], [1.12, 13.11, 2.74], [5.57, 10.46, 3.08], [5.57, 7.79, 3.65], [3.34, 12.43, 4.14], [3.34, 9.79, 4.56], [1.12, 14.48, 5.06], [1.11, 11.79, 5.53], [5.57, 9.12, 5.98], [3.34, 13.82, 6.47], [3.34, 11.12, 6.95], [3.35, 8.44, 7.43], [1.11, 13.13, 7.91], [5.57, 10.46, 8.38], [5.57, 7.78, 8.82], [3.34, 12.45, 9.33], [3.34, 9.8, 9.76], [1.12, 14.46, 10.24], [1.1, 11.78, 10.85], [5.58, 9.12, 11.18], [3.31, 13.77, 11.54], [3.28, 11.04, 12.18], [3.36, 8.4, 12.44], [5.56, 7.57, 13.75], [5.55, 10.34, 13.76], [1.16, 12.98, 13.79], [3.36, 8.37, 15.06], [3.29, 11.02, 15.33], [3.31, 13.74, 15.97], [5.57, 9.08, 16.34], [1.1, 11.73, 16.67], [1.11, 14.41, 17.27], [3.34, 9.75, 17.75], [3.34, 12.39, 18.19], [5.57, 7.72, 18.68], [5.57, 10.4, 19.14], [1.11, 13.06, 19.59], [3.34, 8.37, 20.08], [3.34, 11.06, 20.57], [3.34, 13.74, 21.05], [5.57, 9.05, 21.53], [1.11, 11.71, 21.98], [1.11, 14.39, 22.44], [3.34, 9.72, 22.95], [3.34, 12.34, 23.4], [5.57, 7.71, 23.84], [5.57, 10.37, 24.48], [1.11, 13.02, 24.77], [-0.26, 5.56, 13.76], [-2.62, 5.34, 13.75]], "top_of_the_easiest_route_A": [[-1.11, 7.18, 0.16], [-1.11, 4.39, 0.2], [3.34, 1.75, 0.41], [1.11, 6.43, 1.46], [1.11, 3.72, 1.67], [1.11, 1.04, 25.18], [1.11, 3.63, 25.9], [1.11, 6.36, 26.04], [-3.34, 14.56, 0.16], [-3.34, 11.78, 0.2], [1.11, 9.14, 0.41], [-1.11, 13.82, 1.46], [-1.11, 11.11, 1.67], [-1.11, 8.43, 25.18], [-1.11, 11.02, 25.9], [-1.11, 13.75, 26.04], [1.11, 14.56, 0.16], [1.11, 11.78, 0.2], [5.57, 9.14, 0.41], [3.34, 13.82, 1.46], [3.34, 11.11, 1.67], [3.34, 8.43, 25.18], [3.34, 11.02, 25.9], [3.34, 13.75, 26.04], [1.13, 1.13, 2.28], [-1.1, 5.72, 2.74], [3.36, 3.08, 3.08], [3.37, 0.41, 3.65], [1.14, 5.06, 4.14], [1.15, 2.42, 4.56], [-1.08, 7.1, 5.06], [-1.07, 4.42, 5.53], [3.39, 1.75, 5.99], [1.17, 6.45, 6.46], [1.17, 3.75, 6.95], [1.18, 1.06, 7.43], [-1.05, 5.76, 7.9], [3.42, 3.08, 8.37], [3.42, 0.41, 8.83], [1.21, 5.07, 9.28], [1.2, 2.42, 9.78], [-1.01, 7.11, 10.23], [-1.0, 4.41, 10.78], [3.42, 1.75, 11.18], [1.38, 6.42, 11.49], [1.23, 3.67, 12.24], [1.18, 0.98, 12.47], [3.35, 0.2, 13.77], [3.35, 2.97, 13.76], [-0.37, 5.8, 12.95], [1.06, 1.0, 15.05], [1.04, 3.7, 15.22], [1.04, 6.29, 15.87], [3.28, 1.69, 16.35], [-1.19, 4.3, 16.76], [-1.2, 6.97, 17.28], [1.06, 2.35, 17.74], [1.05, 4.98, 18.17], [3.27, 0.32, 18.72], [3.28, 2.99, 19.15], [-1.17, 5.65, 19.62], [1.06, 0.96, 20.09], [1.07, 3.65, 20.57], [1.07, 6.33, 21.04], [3.3, 1.65, 21.54], [-1.15, 4.31, 21.99], [-1.14, 6.99, 22.45], [1.09, 2.32, 22.95], [1.09, 4.94, 23.4], [3.32, 0.31, 23.84], [3.33, 2.98, 24.48], [-1.12, 5.62, 24.78], [-1.1, 8.52, 2.28], [-3.33, 13.11, 2.74], [1.13, 10.47, 3.08], [1.14, 7.8, 3.64], [-1.08, 12.44, 4.14], [-1.08, 9.81, 4.56], [-3.3, 14.49, 5.06], [-3.3, 11.8, 5.54], [1.16, 9.14, 5.98], [-1.06, 13.83, 6.47], [-1.06, 11.14, 6.95], [-1.05, 8.46, 7.42], [-3.27, 13.15, 7.9], [1.18, 10.49, 8.37], [1.19, 7.82, 8.81], [-1.04, 12.47, 9.34], [-1.04, 9.85, 9.79], [-3.23, 14.52, 10.19], [-3.25, 11.8, 10.86], [1.2, 9.22, 11.17], [-1.05, 13.75, 11.58], [-1.08, 11.2, 12.31], [-1.05, 8.5, 12.47], [1.17, 7.74, 13.75], [1.11, 10.44, 13.8], [-3.48, 13.0, 13.9], [-1.16, 8.3, 15.07], [-1.17, 11.06, 15.24], [-1.18, 13.66, 15.89], [1.02, 9.05, 16.36], [-3.41, 11.71, 16.65], [-3.42, 14.37, 17.24], [-1.19, 9.72, 17.74], [-1.19, 12.37, 18.16], [1.04, 7.68, 18.68], [1.04, 10.36, 19.16], [-3.4, 13.04, 19.59], [-1.17, 8.34, 20.08], [-1.17, 11.04, 20.57], [-1.16, 13.72, 21.04], [1.07, 9.03, 21.53], [-3.38, 11.7, 21.98], [-3.37, 14.37, 22.44], [-1.14, 9.7, 22.95], [-1.14, 12.33, 23.4], [1.1, 7.7, 23.84], [1.1, 10.37, 24.48], [-3.35, 13.01, 24.77], [3.36, 8.52, 2.28], [1.13, 13.11, 2.75], [5.59, 10.47, 3.08], [5.6, 7.8, 3.65], [3.37, 12.45, 4.14], [3.38, 9.81, 4.56], [1.15, 14.49, 5.06], [1.16, 11.81, 5.54], [5.62, 9.14, 5.99], [3.4, 13.83, 6.48], [3.4, 11.15, 6.95], [3.4, 8.47, 7.41], [1.17, 13.15, 7.92], [5.64, 10.48, 8.37], [5.64, 7.8, 8.83], [3.42, 12.48, 9.35], [3.42, 9.87, 9.78], [1.19, 14.48, 10.24], [1.19, 11.84, 10.9], [5.65, 9.16, 11.18], [3.44, 13.76, 11.6], [3.42, 11.2, 12.36], [3.42, 8.47, 12.44], [5.56, 7.59, 13.74], [5.58, 10.31, 13.76], [1.09, 13.02, 14.0], [3.32, 8.36, 15.05], [3.21, 10.99, 15.35], [3.13, 13.72, 16.04], [5.51, 9.06, 16.35], [1.01, 11.69, 16.7], [1.02, 14.4, 17.29], [3.26, 9.71, 17.76], [3.26, 12.36, 18.22], [5.5, 7.69, 18.68], [5.51, 10.37, 19.16], [1.05, 13.04, 19.61], [3.29, 8.34, 20.08], [3.29, 11.03, 20.58], [3.29, 13.72, 21.06], [5.53, 9.04, 21.53], [1.07, 11.7, 21.99], [1.08, 14.38, 22.44], [3.31, 9.7, 22.95], [3.32, 12.33, 23.4], [5.55, 7.7, 23.84], [5.56, 10.37, 24.48], [1.1, 13.01, 24.78], [-1.93, 5.39, 14.55]]}, "notes_on_the_results": {"doubts": ["For Cu as an interstitial, or on a site beside an interstitial Mo atom, at the boundary: its highest hop along [33-2] moves 6 atoms at once, by 9.6 Å in all, in a cell only 10.0 Å wide, so its barrier may depend on that width."]}, "run_times": ["search for forms and paths on the learned potential PET-MAD, 55 runs (127 to 169 atoms): 2 to 2,757 s each on 8 vCPUs (AMD EPYC, AMD EPYC 9755, Intel Xeon).", "search for forms and paths on the learned potential PET-MAD, 4 runs (167 to 169 atoms): 23 to 8,090 s each on 16 vCPUs (AMD EPYC, AMD EPYC 9755, Intel Xeon 6975P-C).", "force constants on the learned potential PET-MAD, from which DFT's optimiser starts, 32 runs (167 to 169 atoms): 37 to 301 s each on 8 vCPUs (AMD EPYC, AMD EPYC 9755, Intel Xeon).", "r²SCAN relaxations of forms, paths and saddles in the DFT code, 40 runs (167 to 169 atoms): 16 to 165 s each on one H100.", "r²SCAN single point, with a search for lower electronic states, in the DFT code, 32 runs (127 to 169 atoms): 35 to 60 s each on one H100.", "PBEsol stresses of the perfect crystal, for its lattice, in the DFT code (1 atoms): 5 s on 16 vCPUs (AMD EPYC).", "PBEsol single point, with a search for lower electronic states, in the DFT code, 14 runs (127 to 169 atoms): 24 to 32 s each on one H100.", "RPBE stresses of the perfect crystal, for its lattice, in the DFT code (1 atoms): 4 s on 16 vCPUs (AMD EPYC).", "RPBE single point, with a search for lower electronic states, in the DFT code, 14 runs (127 to 169 atoms): 14 to 38 s each on one H100.", "r²SCAN single point, with a search for lower electronic states, in the DFT code (168 atoms): 50 s on one H200.", "r²SCAN relaxations of forms, paths and saddles in the DFT code, 29 runs (127 to 129 atoms): 43 to 10,840 s each on 8 vCPUs (AMD EPYC, AMD EPYC 9755, Intel Xeon, Intel Xeon 6975P-C).", "r²SCAN single point, with a search for lower electronic states, in the DFT code (128 atoms): 265 s on 16 vCPUs (AMD EPYC).", "PBEsol single point, with a search for lower electronic states, in the DFT code (128 atoms): 26 s on one H200.", "RPBE single point, with a search for lower electronic states, in the DFT code (128 atoms): 15 s on one H200."]}